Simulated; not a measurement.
{"formula": "Y4SbAsS2", "space_group": "P2/m", "property": "Mössbauer parameters", "of": {"nucleus": "121Sb"}, "method": {"name": "r²SCAN", "program": "dft", "known_error": "In our tests its isomer shifts missed 16 measured ones by 0.5 mm/s on average, and its quadrupole couplings missed 83 measured ones of various elements, three of them Sb's, by 10% in the median."}, "notes": ["The parameters are for atoms at rest. Velocities are for the γ ray of 37.13 keV. The coupling is eQVzz, for the ground level's tabulated quadrupole moment Q of −543 mb (Stone, IAEA, INDC(NDS)-0833, 2021).", "The isomer shift is against InSb, from the density at the nucleus by a straight line that is fitted to the measured shifts of 16 sites. In our tests that line put InSb itself at +0.47 mm/s, and not at zero. How well it ranks similar crystals hasn't been tested.", "Spin–orbit coupling is left out, which can move the gradients at and beside Sb. In our tests it moved some heavy elements' by next to nothing, and Bi's in Bi₂Se₃ by over half."], "values": {"sites": {"Sb": {"isomer_shift_mm_per_s": 1.66, "quadrupole_coupling_mm_per_s": -0.93, "Vzz_1e21_V_per_m2": 2.11, "asymmetry": 0.28, "Vzz_axis": "at 65° to its shortest bond (to Y)"}}}, "structure": {"cell": {"a": 7.047, "b": 4.09, "c": 7.121, "beta": 109.55}, "sites": [["Y", "2m", 0.256, 0, 0.7412], ["Y", "2n", 0.2657, 0.5, 0.2667], ["Sb", "1a", 0, 0, 0], ["As", "1f", 0, 0.5, 0.5], ["S", "1e", 0.5, 0.5, 0], ["S", "1g", 0.5, 0, 0.5]], "relaxed_in": "r²SCAN", "starting_structure": "a calculated one from the Alexandria database"}, "ground_state": {"method": "r²SCAN", "program": "dft", "energy_above_hull_meV_per_atom": 43, "magnetic_order": "none"}, "notes_on_the_results": {"notes": ["By Löwdin's projections, Sb's valence shell holds 1.47 s and 3.99 p electrons, of which the p orbital along the axis of Vzz holds 1.34 electrons, and the two across it 1.33 each on average. These counts move charge from anions to cations, so they compare only between sites with like neighbours, and to about 0.03 electron. In our tests an imbalance of under 0.2 electron followed the gradient poorly. In a few test crystals an s electron was worth about −19 mm/s of shift, and a p electron +1."]}, "run_times": {"this_property": ["r²SCAN single point with electric field gradients, 2 runs (8 atoms): 16 s (960 k-points) and 23 s (1,920 k-points) on 16 vCPUs (AMD EPYC).", "r²SCAN single point (8 atoms, 432 k-points): 12 s on 16 vCPUs (AMD EPYC).", "Together these used 14 vCPU-minutes."]}}